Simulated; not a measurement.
{"formula": "NiSeO2", "space_group": "P1", "property": "Bader charges", "method": {"name": "r²SCAN+U (U = 2.4 eV on Ni), with Bader's analysis of the density", "program": "our DFT code", "known_error": "In our tests on over 100 crystals, our DFT code's and VASP's mean charges of an element differed by 0.01 e in the median, and by about 0.3 e at most, in perchlorates, where our DFT code's match a calculation with all the electrons."}, "notes": ["Sites are numbered by element in the order of the structure's list, and are given only where an element's atoms differ by 0.05 e or more.", "A Bader charge is not an oxidation state: in a salt it's usually smaller, and in an alloy it also counts how the atoms share the space.", "Our own script averages the atoms' charges, and gives any maximum of the density on a bond between two like atoms of a non-metal or metalloid to those atoms.", "The remaining notes are on the crystal's structure and ground state.", "In our tests on oxides of divalent Mn or Ni, the gap in r²SCAN with a U was mostly too narrow, by up to 1.8 eV.", "r²SCAN+U can choose the wrong magnetic order, or give one to a crystal that really has none."], "values": {"mean_charges_e": {"Ni": 1.17, "Se": 1.05, "O": -1.11}, "charges_of_unlike_sites_e": {"Ni1": 1.06, "Ni2": 1.27, "Se1": 0.09, "Se2": 2.0, "O1": -1.13, "O2": -1.1, "O3": -1.05, "O4": -1.14}, "mean_basin_volumes_Å3": {"Ni": 11.4, "Se": 20.2, "O": 13.5}}, "structure": {"cell": {"a": 3.778, "b": 5.505, "c": 5.833, "alpha": 79.81, "beta": 80.79, "gamma": 85.1}, "sites": [["Ni", "1a", 0, 0, 0], ["Ni", "1a", 0.2577, 0.4126, 0.1699], ["Se", "1a", 0.4406, 0.9246, 0.2762], ["Se", "1a", 0.9565, 0.505, 0.7476], ["O", "1a", 0.1987, 0.6816, 0.8797], ["O", "1a", 0.2202, 0.2439, 0.7284], ["O", "1a", 0.2791, 0.6207, 0.4018], ["O", "1a", 0.7772, 0.3469, 0.0662]], "relaxed_in": "r²SCAN+U (U = 2.4 eV on Ni)", "starting_structure": "a calculated one from the Alexandria database"}, "ground_state": {"method": "r²SCAN+U", "program": "our DFT code", "energy_above_hull_meV_per_atom": 327, "magnetic_order": "antiferromagnetic"}, "run_times": {"this_property": ["Our DFT code, r²SCAN+U single point with Bader charges (16 atoms, 180 k-points, spin-polarised): 78 s on 16 vCPUs (AMD EPYC)."]}}